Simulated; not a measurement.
{"formula": "CaMg12Zn5", "space_group": "Immm", "property": "relaxed structure and formation energy", "method": {"name": "r²SCAN", "program": "dft", "known_error": "On alloys and other crystals with few anions or none in our tests, it missed measured formation enthalpies by 0.05 eV per atom and volumes by 1.5% on average. Its competing phases and elements may have used any of our builds. Put on one zero, their energies agreed within 0.13 meV per atom in nine of ten, but about one magnetic run in fifty ended in another state."}, "notes": ["A learned potential took the relaxation's first steps, and DFT finished it. No distortion of lower symmetry was looked for, except any that an order of spins or orbitals brings, so the crystal may be unstable against one.", "The hull is built from a list of measured and predicted phases of these elements, in the same method. Most of those were relaxed by a learned potential and then loosely by DFT, which in a few left the potential's cell as it was.", "The states at the Fermi level are averaged over about 0.1 eV.", "A label such as Mg1 counts that element's sites, in the structure's order.", "The formation energy is relative to fcc Ca, hcp Mg and hcp Zn.", "Our list of phases has no other structure of this formula, so none was compared."], "values": {"formation_energy_eV_per_atom": -0.025, "energy_above_hull_meV_per_atom": 78, "cohesive_energy_eV_per_atom": 1.69, "band_gap_eV": 0.0, "states_at_fermi_level_per_eV_per_atom": 0.39, "unenhanced_sommerfeld_coefficient_mJ_per_K2_per_mol_of_atoms": 0.93, "density_g_per_cm3": 2.86, "volume_Å3_per_atom": 21.27, "magnetic_order": "none", "dimensions_of_bonding": 3, "is_polar": false, "nearest_neighbours_Å": {"Zn–Zn": 2.48, "Mg–Zn": 2.74, "Ca–Mg": 3.18}, "neighbours": {"Ca": "12 Mg (4 at 3.18, 4 at 3.30 and 4 at 3.33 Å) [icosahedron]", "Mg1": "3 Zn (1 at 2.76 and 2 at 2.91 Å), 6 Mg (2 at 3.11 and 4 at 3.26 Å) and 1 Ca at 3.33 Å", "Mg2": "3 Zn (1 at 2.75 and 2 at 2.92 Å), 7 Mg (3 at 3.11, 2 at 3.26 and 2 at 3.47 Å) and 1 Ca at 3.18 Å", "Mg3": "4 Zn (1 at 2.74 and 3 at 2.84 Å), 5 Mg (1 at 2.95, 2 at 3.26 and 2 at 3.47 Å) and 1 Ca at 3.30 Å", "Zn1 and Zn2": "2 Zn at 2.60 to 2.74 Å and 8 Mg at 2.74 to 2.92 Å", "Zn3": "1 Zn at 2.48 Å and 8 Mg (2 at 2.76, 4 at 2.84 and 2 at 2.92 Å)"}, "lowest_mixture_of_other_formulas": [{"formula": "Mg", "share_of_atoms": 0.611}, {"formula": "CaMgZn5", "space_group": "Pnma", "share_of_atoms": 0.389, "formation_energy_eV_per_atom": -0.263, "structure_is_from": "Alexandria"}], "energy_above_that_mixture_meV_per_atom": 78}, "structure": {"cell": {"a": 8.086, "b": 9.025, "c": 10.491}, "sites": [["Ca", "2a", 0, 0, 0], ["Mg", "8l", 0, 0.3026, 0.1812], ["Mg", "8m", 0.1924, 0, 0.2641], ["Mg", "8n", 0.3174, 0.2307, 0], ["Zn", "2c", 0.5, 0.5, 0], ["Zn", "4f", 0.1607, 0.5, 0], ["Zn", "4j", 0.5, 0, 0.1183]], "relaxed_in": "r²SCAN", "before_relaxation": {"source": "a calculated one from the Alexandria database", "space_group": "Immm", "cell": {"a": 8.37, "b": 8.849, "c": 10.633}, "sites": [["Ca", "2a", 0, 0, 0], ["Mg", "8l", 0, 0.3052, 0.1764], ["Mg", "8m", 0.1914, 0, 0.2633], ["Mg", "8n", 0.3169, 0.2271, 0], ["Zn", "2c", 0.5, 0.5, 0], ["Zn", "4f", 0.1618, 0.5, 0], ["Zn", "4j", 0.5, 0, 0.1201]]}}, "notes_on_the_results": {"notes": ["No moments survive from a start with parallel spins."]}, "run_times": {"relaxation_and_ground_state": ["The learned potential PET-MAD, first guess at the structure, which DFT may not use (18 atoms): 18 s on 4 vCPUs (AMD EPYC).", "r²SCAN single point, 2 runs (18 atoms): 14 s (3×3×3 k-mesh, spin-polarised) and 15 s (96 k-points, light settings) on 4 vCPUs (AMD EPYC).", "r²SCAN single point, 2 runs (18 atoms): 11 s (6×6×6 k-mesh) and 11 s (96 k-points, spin-polarised, light settings) on 16 vCPUs (AMD EPYC).", "r²SCAN relaxation, 2 runs (18 atoms): 13 s (108 k-points, 5 steps) and 16 s (6×6×6 k-mesh, 4 steps) on 16 vCPUs (AMD EPYC).", "r²SCAN single point with band energies (18 atoms, 5×5×5 k-mesh, bands at 95 k-points): 13 s on 16 vCPUs (AMD EPYC).", "Together these used 20 vCPU-minutes."]}}